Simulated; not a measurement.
{"material": "amorphous SiO₂/largely crystalline HfO₂ with an oxide layer of 75% Lu and 25% W", "family": "dipole layers between amorphous silica and largely crystalline hafnia", "design": {"dopant": "W", "codopant": "Lu", "share": 75}, "added_cations_1e14_per_cm2": {"Lu": 5.44, "W": 1.81}, "method": "Learned potentials made this structure. NEP89 quenched the two films, and PET-MAD relaxed them, and then, with every mass set to 25 u, melted the middle of the stack at 5000 K, held it at 3200 K for 4.5 ps, cooled it to 1400 K in 9 ps and then to 100 K, and relaxed it. r²SCAN at 500 eV (PAW, Γ point, dipole correction) then relaxed it for up to 12 steps, towards 0.12 eV/Å. Atoms tagged 0 stayed where the potentials put them, and those tagged 2 moved as one body. The undoped stacks' and crystalline oxides' values were calculated beforehand in the DFT code, with the same PAW files. A threshold shift is the vacuum step of a blank, which is the same stack with a layer of HfO₂, less this stack's.", "check_against_measurements": "This method missed its check: for six elements, differences between mean shifts were 0.32 V off, where 0.25 was allowed and predicting no change gives 0.44. That supports a large change's direction, and not its size. The other quantities are unchecked. No measured shift was compared for Lu. No measured shift was compared for W.", "limits": "There is no silicon channel, gate metal or fixed charge, and the layer was put at the interface by hand. The potentials have no explicit long-range electrostatics. PET-MAD's energies favour large dipoles more than r²SCAN's do, so it probably exaggerates differences between layers. The slab's free faces can set its gap. The melt's height is fixed by an assumed volume for each oxide, which the added thickness mostly repeats.", "note": "This is one small glass. Its step scatters from glass to glass by 0.6 to 1.2 V, depending on the layer, so only the mean of many is a prediction. A state's shares are as the DFT code divides it among the atoms, and another division would give other shares.", "zero_of_the_shifts": "The blank only adds HfO₂ to HfO₂, which should shift nothing, yet its vacuum step lies 0.26 ± 0.05 V from that of the stack with no layer, for an unknown cause. So the zero of these shifts is unsure by about that much, and those from the blank were mostly more negative than the measured ones. This layer's mean shift is negative from the blank and positive from the stack with no layer, so the calculation doesn't show which way it moves a threshold.", "threshold_shift_of_all_cells_V": {"mean": -0.104, "standard_error": 0.07, "cells": 127, "mean_from_the_stack_with_no_layer": 0.164}, "r2SCAN": {"vacuum_step_hafnia_less_silica_eV": -2.558, "slab_gap_eV": 3.115, "highest_filled_state_shares": {"O": 0.93, "Si": 0.03, "Hf": 0.0, "Lu": 0.03, "W": 0.0}, "lowest_empty_state_shares": {"O": 0.37, "Si": 0.01, "Hf": 0.03, "Lu": 0.03, "W": 0.56}, "threshold_shift_V": 0.931, "largest_force_left_eV_per_angstrom": 0.207, "dopants": {"Lu": {"effective_coordination_number": 5.58, "oxygen_bond_angstrom": 2.225, "share_of_its_oxygens_on_Si": 0.34, "share_of_its_oxygens_on_Hf": 0.81}, "W": {"effective_coordination_number": 4.6, "oxygen_bond_angstrom": 1.842, "share_of_its_oxygens_on_Si": 0.3, "share_of_its_oxygens_on_Hf": 0.4}}, "Si_O_Si_bridges": 40, "oxygens_on_one_Si": 16, "O_O_bonds": 0}, "structure_from_the_learned_potentials": {"cell_angstrom": [10.5, 10.5, 30.0], "elements": "O O O Si O Si Si Si O O O O O O Si O Si Si O O O O O O Si O Si O O Si Si Si O Si O O O Si Si O O O O O O O O Si O O O Si O Si O O O O O O Si O Si O Si O Si O Si O Si O O O O O O O Hf O O O O O O Hf Hf Hf O Hf O Hf O O Hf O O O O O O O O O O Hf O O Hf O O O O Hf O Hf Hf O O O O Hf O Hf O O Hf O O O Hf Hf O O Hf Hf Hf Hf O Hf Hf O O Hf Lu Lu O O O O O W W O O O Lu O O O O O O Lu O Lu Lu", "tags": "10100011111111100111100011000101010111110011101110101110000000100111000011211211212212221111122212121121122211221111222221211221111121222221222111111111111111111111111", "positions_angstrom": [[6.049, 7.105, 11.677], [4.009, 0.845, 6.009], [0.531, 6.589, 14.296], [4.506, 9.771, 6.124], [3.148, 3.468, 6.476], [2.521, 4.906, 7.072], [3.181, 4.874, 10.019], [9.14, 2.933, 9.542], [3.643, 7.826, 10.512], [9.9, 8.741, 13.053], [6.812, 3.615, 12.836], [9.252, 0.467, 11.745], [2.031, 5.739, 10.791], [8.023, 0.16, 17.667], [5.304, 0.078, 11.358], [4.399, 2.02, 8.369], [7.486, 9.611, 6.315], [4.177, 2.293, 9.948], [4.624, 9.687, 12.474], [4.006, 0.932, 10.772], [3.749, 0.542, 14.89], [7.993, 0.663, 6.174], [10.472, 0.589, 6.558], [8.596, 8.468, 5.901], [5.026, 6.96, 10.473], [8.269, 9.347, 15.27], [9.773, 7.464, 6.457], [3.448, 8.718, 5.412], [9.188, 4.302, 8.586], [2.19, 7.347, 11.0], [3.411, 1.947, 7.071], [7.423, 9.502, 16.613], [0.634, 7.739, 5.567], [0.011, 1.514, 11.806], [2.069, 1.305, 7.73], [2.128, 7.884, 12.54], [10.497, 8.37, 16.515], [4.415, 0.229, 16.275], [1.899, 7.326, 14.058], [7.961, 3.07, 10.596], [2.666, 6.396, 6.364], [0.243, 10.16, 8.954], [9.078, 8.711, 10.441], [2.925, 3.301, 10.224], [2.138, 8.71, 14.892], [9.349, 5.873, 6.384], [5.905, 9.809, 10.055], [8.92, 9.392, 11.947], [1.047, 8.041, 10.174], [8.902, 1.745, 8.452], [5.47, 3.064, 10.484], [9.834, 4.478, 7.098], [4.585, 5.422, 10.587], [6.67, 2.729, 11.508], [10.405, 2.53, 10.51], [1.863, 9.152, 7.253], [10.144, 7.732, 8.034], [6.03, 9.548, 5.542], [9.42, 3.087, 6.292], [0.948, 4.583, 7.246], [9.185, 1.55, 6.852], [3.348, 5.159, 8.43], [6.657, 7.758, 13.006], [7.209, 9.273, 7.878], [2.166, 7.961, 6.138], [3.21, 10.118, 17.303], [10.302, 8.654, 9.381], [5.532, 7.675, 14.189], [1.078, 0.036, 7.614], [4.611, 9.432, 7.721], [5.838, 8.989, 8.676], [5.655, 7.423, 9.064], [10.393, 1.0, 16.835], [7.593, 8.07, 17.404], [1.702, 4.353, 24.535], [6.075, 6.185, 18.831], [0.606, 6.035, 18.881], [4.141, 0.844, 24.585], [1.277, 9.895, 16.397], [8.276, 8.029, 20.139], [1.737, 2.606, 22.578], [4.146, 5.089, 16.589], [1.701, 0.853, 24.532], [6.954, 7.847, 24.536], [6.075, 2.412, 19.04], [5.578, 4.347, 23.062], [0.33, 4.349, 23.06], [8.247, 6.096, 24.16], [0.902, 4.338, 20.852], [4.593, 1.005, 19.216], [8.834, 5.965, 15.828], [1.885, 6.291, 20.403], [7.918, 6.78, 13.502], [4.144, 4.346, 24.586], [5.578, 0.845, 23.063], [9.391, 0.849, 24.588], [3.493, 2.83, 19.426], [1.739, 9.597, 22.578], [5.84, 7.774, 20.942], [9.394, 4.348, 24.585], [1.412, 0.813, 12.008], [8.303, 0.71, 20.313], [9.71, 2.6, 22.77], [3.526, 5.756, 19.526], [0.443, 0.885, 20.877], [8.245, 9.596, 24.161], [9.715, 9.601, 22.772], [4.462, 2.596, 22.772], [7.331, 2.646, 20.525], [5.561, 9.689, 19.076], [6.988, 6.098, 22.576], [9.713, 6.098, 22.766], [0.482, 7.85, 20.941], [7.264, 6.122, 20.46], [8.604, 5.803, 18.691], [9.959, 4.332, 19.288], [8.244, 2.598, 24.162], [4.463, 9.595, 22.77], [6.99, 9.592, 22.579], [6.953, 4.35, 24.532], [1.703, 7.846, 24.529], [7.324, 5.988, 17.094], [1.739, 6.094, 22.573], [9.744, 0.988, 18.827], [2.938, 0.556, 20.328], [4.464, 6.095, 22.769], [0.327, 0.851, 23.062], [5.783, 0.903, 20.985], [0.597, 2.598, 18.946], [6.011, 4.364, 20.845], [1.531, 9.578, 20.476], [1.888, 2.412, 20.468], [9.395, 7.846, 24.582], [8.622, 2.755, 18.685], [0.33, 7.847, 23.057], [5.582, 7.845, 23.062], [2.994, 6.095, 24.158], [2.993, 2.597, 24.161], [4.143, 7.845, 24.586], [7.016, 9.577, 20.48], [2.995, 9.594, 24.16], [6.987, 2.596, 22.579], [6.95, 0.846, 24.532], [9.409, 7.722, 14.722], [9.754, 7.75, 18.507], [4.842, 4.316, 18.613], [2.806, 8.16, 19.973], [3.143, 6.3, 14.364], [6.266, 5.538, 15.244], [6.421, 1.158, 11.867], [6.653, 4.148, 17.278], [10.323, 2.063, 15.104], [4.63, 6.406, 15.45], [0.431, 9.723, 18.74], [4.684, 7.595, 16.766], [0.958, 0.556, 14.749], [2.735, 10.23, 13.219], [8.599, 4.35, 20.767], [7.396, 9.127, 12.497], [10.19, 2.379, 13.253], [5.902, 9.979, 16.224], [8.553, 2.647, 15.432], [4.889, 1.537, 17.164], [7.908, 4.672, 14.17], [0.76, 3.376, 15.623], [7.076, 2.152, 17.063], [4.604, 7.732, 18.989]]}, "structure_after_r2SCAN": {"cell_angstrom": [10.5, 10.5, 30.0], "elements": "O O O Si O Si Si Si O O O O O O Si O Si Si O O O O O O Si O Si O O Si Si Si O Si O O O Si Si O O O O O O O O Si O O O Si O Si O O O O O O Si O Si O Si O Si O Si O Si O O O O O O O Hf O O O O O O Hf Hf Hf O Hf O Hf O O Hf O O O O O O O O O O Hf O O Hf O O O O Hf O Hf Hf O O O O Hf O Hf O O Hf O O O Hf Hf O O Hf Hf Hf Hf O Hf Hf O O Hf Lu Lu O O O O O W W O O O Lu O O O O O O Lu O Lu Lu", "tags": "10100011111111100111100011000101010111110011101110101110000000100111000011211211212212221111122212121121122211221111222221211221111121222221222111111111111111111111111", "positions_angstrom": [[6.18, 7.058, 11.612], [4.009, 0.845, 6.009], [0.591, 6.556, 14.314], [4.506, 9.771, 6.124], [3.148, 3.468, 6.476], [2.521, 4.906, 7.072], [3.2, 4.871, 10.017], [9.159, 2.935, 9.522], [3.714, 7.821, 10.604], [9.984, 8.787, 13.018], [6.923, 3.595, 12.843], [9.293, 0.462, 11.654], [2.055, 5.742, 10.79], [8.108, 0.448, 17.443], [5.332, 0.087, 11.369], [4.399, 2.02, 8.369], [7.486, 9.611, 6.315], [4.208, 2.297, 9.949], [4.659, 9.759, 12.545], [4.04, 0.935, 10.776], [3.466, 0.383, 15.137], [7.993, 0.663, 6.174], [10.472, 0.589, 6.558], [8.596, 8.468, 5.901], [5.078, 6.935, 10.476], [8.308, 9.371, 15.21], [9.773, 7.464, 6.457], [3.448, 8.718, 5.412], [9.188, 4.302, 8.586], [2.229, 7.348, 10.98], [3.411, 1.947, 7.071], [7.514, 9.663, 16.558], [0.634, 7.739, 5.567], [0.048, 1.503, 11.722], [2.069, 1.305, 7.73], [2.091, 7.883, 12.519], [10.622, 8.526, 16.456], [4.471, 0.161, 16.352], [1.98, 7.243, 14.024], [7.995, 3.055, 10.591], [2.666, 6.396, 6.364], [0.243, 10.16, 8.954], [9.142, 8.645, 10.439], [2.958, 3.301, 10.242], [2.269, 8.598, 14.885], [9.349, 5.873, 6.384], [5.909, 9.79, 10.074], [8.985, 9.391, 11.899], [1.148, 8.065, 10.098], [8.902, 1.745, 8.452], [5.502, 3.062, 10.505], [9.834, 4.478, 7.098], [4.605, 5.409, 10.589], [6.718, 2.72, 11.511], [10.451, 2.551, 10.46], [1.863, 9.152, 7.253], [10.144, 7.732, 8.034], [6.03, 9.548, 5.542], [9.42, 3.087, 6.292], [0.948, 4.583, 7.246], [9.185, 1.55, 6.852], [3.348, 5.159, 8.43], [6.787, 7.721, 12.931], [7.209, 9.273, 7.878], [2.166, 7.961, 6.138], [3.424, 9.893, 17.434], [10.348, 8.643, 9.364], [5.657, 7.604, 14.104], [1.078, 0.036, 7.614], [4.611, 9.432, 7.721], [5.838, 8.989, 8.676], [5.655, 7.423, 9.064], [10.655, 1.112, 16.778], [7.763, 8.346, 17.51], [1.79, 4.542, 24.496], [6.11, 6.4, 18.882], [0.65, 6.214, 18.838], [4.229, 1.033, 24.546], [1.5, 9.96, 16.27], [8.371, 8.177, 20.182], [1.826, 2.795, 22.539], [4.108, 5.144, 16.517], [1.789, 1.042, 24.492], [7.042, 8.036, 24.497], [6.122, 2.589, 18.965], [5.667, 4.536, 23.023], [0.419, 4.538, 23.02], [8.335, 6.285, 24.12], [0.949, 4.528, 20.813], [4.672, 1.167, 19.21], [8.766, 6.161, 15.805], [1.937, 6.486, 20.35], [8.068, 6.786, 13.416], [4.232, 4.535, 24.547], [5.667, 1.034, 23.024], [9.48, 1.038, 24.548], [3.573, 3.01, 19.43], [1.828, 9.786, 22.538], [5.892, 7.993, 20.914], [9.483, 4.537, 24.546], [1.449, 0.798, 11.916], [8.363, 0.867, 20.178], [9.798, 2.79, 22.73], [3.553, 5.987, 19.419], [0.521, 1.084, 20.864], [8.333, 9.785, 24.122], [9.803, 9.79, 22.733], [4.55, 2.785, 22.733], [7.382, 2.822, 20.457], [5.705, 9.886, 19.034], [7.077, 6.287, 22.537], [9.801, 6.287, 22.727], [0.56, 8.026, 20.92], [7.339, 6.325, 20.422], [8.61, 6.004, 18.633], [9.982, 4.536, 19.234], [8.332, 2.787, 24.123], [4.552, 9.784, 22.73], [7.078, 9.781, 22.54], [7.042, 4.539, 24.493], [1.791, 8.036, 24.49], [7.248, 6.272, 17.055], [1.828, 6.284, 22.534], [9.819, 1.179, 18.687], [2.976, 0.736, 20.24], [4.552, 6.284, 22.73], [0.416, 1.04, 23.023], [5.865, 1.1, 20.952], [0.643, 2.797, 18.894], [6.063, 4.516, 20.816], [1.577, 9.76, 20.434], [1.928, 2.605, 20.417], [9.483, 8.035, 24.543], [8.665, 2.951, 18.616], [0.419, 8.036, 23.018], [5.67, 8.034, 23.023], [3.083, 6.284, 24.119], [3.082, 2.786, 24.122], [4.232, 8.034, 24.547], [7.114, 9.73, 20.452], [3.083, 9.783, 24.121], [7.075, 2.785, 22.54], [7.039, 1.035, 24.493], [9.52, 7.805, 14.698], [9.817, 7.925, 18.45], [4.877, 4.524, 18.61], [2.874, 8.351, 19.953], [3.256, 6.238, 14.202], [6.263, 5.294, 15.029], [6.459, 1.155, 11.878], [6.692, 4.405, 17.311], [10.461, 2.077, 15.01], [4.773, 6.279, 15.287], [0.408, 9.881, 18.764], [5.294, 7.369, 16.669], [0.916, 0.468, 14.602], [2.703, 10.174, 13.161], [8.655, 4.53, 20.725], [7.466, 9.125, 12.461], [10.221, 2.354, 13.169], [5.95, 9.983, 16.156], [8.751, 2.793, 15.448], [4.92, 1.546, 17.125], [8.104, 4.703, 14.075], [1.052, 3.321, 15.362], [7.105, 2.405, 16.988], [4.643, 7.981, 18.856]]}, "run_times": ["melt and quench of 2 cells with the learned potential PET-MAD, 64 runs (167 atoms): 3,317 to 6,830 s each on 4 vCPUs (AMD EPYC).", "r²SCAN relaxation, 128 runs (167 atoms): 148 to 882 s each on 16 vCPUs (AMD EPYC, Intel Xeon).", "HSE06 single point, 4 runs (167 atoms): 535 to 853 s each on 16 vCPUs (AMD EPYC, Intel Xeon)."]}